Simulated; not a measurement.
{"formula": "TiN", "space_group": "Fm-3m", "property": "relaxed structure and ground state", "method": {"name": "r²SCAN", "program": "ABINIT 10.8.3", "in_general": "The crystal is relaxed with density functional theory in ABINIT, a plane-wave PAW code, using r²SCAN, a meta-GGA functional, with spin. DFT starts from a learned potential's guess (PET-MAD or PET-OMat) where that lies near the starting structure, and from the starting structure too where the guess goes far. A few collinear magnetic orders are tried wherever a moment survives, and the relaxation keeps the starting symmetry unless such an order lowers it. All this is at 0 K, for perfectly ordered crystals, without zero-point energy, spin–orbit coupling, a Hubbard U or long-range dispersion forces. ABINIT's PAW files are the JTH set, which was made with PBE.", "caveats": ["With this program's PAW files, the formation energies of some oxides, nitrides and fluorides lay 0.04 to 0.07 eV per atom from another program's in tests."]}, "values": {"volume_Å3_per_atom": 9.53, "density_g_per_cm3": 5.39, "formation_energy_eV_per_atom": -1.919, "band_gap_eV": 0.0, "magnetic_order": "none"}, "structure": {"cell": {"a": 4.241}, "sites": [["Ti", "4a", 0, 0, 0], ["N", "4b", 0.5, 0.5, 0.5]], "relaxed_in": "r²SCAN", "starting_structure": "a measured one from the Crystallography Open Database", "before_relaxation": {"space_group": "Fm-3m", "cell": {"a": 4.238}, "sites": [["Ti", "4a", 0, 0, 0], ["N", "4b", 0.5, 0.5, 0.5]]}}, "measured": ["Measured at an unlisted temperature: a = 4.238 Å (Acta Chemica Scandinavica, 1954; COD 1100036). The relaxed volume is 0.2% larger."], "notes_on_the_results": {"notes": ["Relaxed TiN: space group Fm-3m, 2 atoms in the primitive cell, 9.53 Å³ per atom, 5.39 g/cm³", "Neighbours: Ti has 6 N at 2.12 Å and 12 Ti at 3.00 Å [TiN₆ octahedron]. N has 6 Ti at 2.12 Å.", "Formation energy: −1.919 eV per atom, from ω-Ti (space group P6/mmm, lower in r²SCAN than its usual form) and N₂ molecules.", "Magnetism: no moments. No lower state came from starting with parallel spins.", "Band gap (r²SCAN): none, so it is a metal. The density of states at the Fermi level, averaged over about 0.1 eV, is 0.41 per eV per atom."]}, "run_times": {"this_calculation": ["ABINIT, r²SCAN single point, 3 runs (2 atoms, light settings): from 25 s (2,000 k-points) to 52 s (2,000 k-points, spin-polarised) on 16 vCPUs (Intel Xeon), summing to 1.9 min.", "The learned potential PET-OMat, finite-difference Hessian to precondition DFT's relaxation, 2 runs (2 atoms): 5 to 7 s each on 4 vCPUs (Intel Xeon).", "ABINIT, r²SCAN relaxation, 2 runs (2 atoms, 2 steps): 80 s (13×13×13 k-mesh) and 81 s (18×18×18 k-mesh) on 16 vCPUs (Intel Xeon).", "ABINIT, r²SCAN single point with band energies (2 atoms, 13×13×13 k-mesh, bands at 182 k-points): 50 s on 16 vCPUs (Intel Xeon).", "Together these used 87 vCPU-minutes."]}}